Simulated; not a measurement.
{"formula": "Tl3ThCl7", "space_group": "Cm", "property": "band gap", "method": {"name": "HSE06, without phonons or spin–orbit coupling, but for the values that name the coupling", "program": "dft", "known_error": "In our tests on ten halides of Tl or Pb, HSE06 without spin–orbit coupling missed the measured gap by 0.3 eV on average, either way."}, "notes": ["HSE06's band edges were sought on its k-mesh, at points where the ground state's bands lie at or near their edges, and where its own levels pointed to a narrower gap. So a place that symmetry doesn't fix is usually taken from those bands, and is only rough.", "The change that spin–orbit coupling makes to the gap is from HSE06 made self-consistent with it.", "In our tests on five halides of Tl or Pb, HSE06's gap with the coupling was 0.4 to 1.0 eV narrower than the measured one.", "Coordinates of k are in the reciprocal axes of the conventional cell."], "caution": "The crystal's structure or ground state is in some doubt; see the notes after the results.", "structure": {"cell": {"a": 9.033, "b": 10.615, "c": 7.394, "beta": 109.87}, "sites": [["Tl", "2a", 0, 0, 0], ["Tl", "4b", 0.0796, 0.2446, 0.4498], ["Th", "2a", 0.497, 0, 0.9186], ["Cl", "2a", 0.1729, 0, 0.7069], ["Cl", "2a", 0.3833, 0, 0.2134], ["Cl", "2a", 0.6677, 0, 0.6753], ["Cl", "4b", 0.2292, 0.3407, 0.1425], ["Cl", "4b", 0.4204, 0.2381, 0.7588]], "relaxed_in": "r²SCAN+rVV10", "starting_structure": "a calculated one from the Alexandria database"}, "values": {"band_gap_eV": 4.76, "gap_type": "indirect", "valence_top_at": "zone-boundary point k = (0.5, 0.5, 0)", "conduction_bottom_at": "near k = (0, 0.67, 0.5)", "least_direct_gap_eV": 4.9, "least_direct_gap_at": "near k = (0, 0.67, 0.5)", "band_gap_with_spin_orbit_eV": 4.46, "least_direct_gap_with_spin_orbit_eV": 4.59}, "ground_state": {"method": "r²SCAN+rVV10", "program": "dft", "energy_above_hull_meV_per_atom": 37, "band_gap_eV": 4.09, "band_gap_with_spin_orbit_eV": 3.83, "magnetic_order": "none"}, "notes_on_the_results": {"notes": ["The remaining notes are on the crystal's structure and ground state.", "The crystal's relaxation moved far from the starting structure."]}, "run_times": {"this_property": ["HSE06 single point with band energies, 2 runs (11 atoms): 21 s (12 k-points, bands at 1 k-point) and 40 s (18 k-points, bands at 6 k-points) on 16 vCPUs (Intel Xeon).", "HSE06+SOC single point with band energies (11 atoms, 12 k-points, bands at 1 k-point): 1.9 min on 16 vCPUs (Intel Xeon).", "Together these used 46 vCPU-minutes."]}}